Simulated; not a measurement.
{"material": "PtTe₂ on AlGaAs₂(110)", "family": "metallic compounds on III–V and II–VI semiconductors", "design": {"semiconductor": "AlGaAs2", "face": "(110)", "contact": "PtTe2"}, "name": "PtTe₂ on AlGaAs₂(110)", "semiconductor": "AlGaAs2", "semiconductor_face": "(110)", "contact": "PtTe2", "contact_structure": "relaxed from COD 1537197", "contact_space_group": "P-3m1", "spin": "none, so any magnetic order is left out", "terminating_element": null, "segregated_element": null, "method": "Periodic cells of alternating semiconductor and contact, each with two interfaces and its own orientation of the contact, which takes the strain. The learned potential PET-MAD chose each cell's endings and arrangement. Our DFT code then relaxed all but the semiconductor's middle in r²SCAN (PAW, 480 eV). A barrier joins r²SCAN's Fermi level to the bulk's HSE06 band edges through the electrostatic potential in that middle, with spin–orbit coupling in the valence edge. It and the interface energy are means of the cell's two interfaces. The interface energy is against the bulk semiconductor and the strained contact, whose strain energy is the learned potential's, at the chemical potentials given, which are in the middle of any range that is left free, and against the pure element for any added atoms. That with no reservoir has each cell at the potentials that favour it least, of those that the two crystals allow with the difference between the two mixed elements held as given. A relaxation has settled once its forces are under 0.12 eV/Å and the next step promises under 0.03 eV, or once they are under 0.35 eV/Å and two steps have gained under 0.03 eV.", "check_against_measurements": {"summary": "This method failed its comparison with measurements on such contacts. Against 47 published barriers of cleanly laid contacts on III–V crystals, nearly all pure metals and two on an antimony-covered face, it was 0.30 eV off (root mean square), and 0.19 eV too low on average. The difference between two contacts on one crystal was 0.22 eV off, which is worse than the 0.17 eV of predicting none, though the difference between two semiconductors under one metal did beat that. These compounds, the ordered alloys and interface energies are unchecked. So these values are this method's, and aren't known to be a real contact's.", "properties": {}}, "notes": ["with one cell, the barrier is that of the arrangement found, and another search could give a different one", "arsenic's chemical potential is against its layers as r²SCAN relaxed them, which lie much further apart than in grey arsenic", "every interface is clean and at 0 K; the search lets the outer 3 to 4 Å of each crystal mix, which for a reactive metal can take up most or all of the contact, as that may be only 11 Å thick", "the search is short and can miss the lowest arrangement, and the barriers have no image lowering or band bending", "the k-mesh is shifted to leave out the zone's centre, so states at a band's very edge aren't sampled; a negative barrier means that the Fermi level lies in the band, and its size is rough", "VASP supplied the band edges' small steps from the k-mesh to the true extrema, and the spin–orbit shift", "the two mixed elements' chemical potentials differ as the energies of formation of AlAs and GaAs do, or as nearly as the contact allows", "AlGaAs₂ is an ordered crystal, which stands for the alloy with equal parts", "a parent compound's calculated gap is 0.2 to 0.4 eV too narrow, so this crystal's is probably narrower than the real alloy's"], "electron_barrier_eV": 0.73, "hole_barrier_eV": 1.01, "hse06_band_gap_eV": 1.74, "interface_energy_J_per_m2": 0.4, "interface_energy_with_no_reservoir_J_per_m2": 0.81, "values_are": "means over the cells", "cells_without_a_result": 0, "barrier_standard_error_eV": 0.21, "barrier_standard_error_is": "from the difference between a cell's two interfaces", "chemical_potentials_against_the_elements_eV": {"Al": -0.79, "Ga": -0.45, "As": -0.45, "Pt": -0.64, "Te": -0.32}, "cells": [{"contact_face": "(10-10)", "contact_strains_percent": [2.9, -0.8], "area_angstrom2": 45.5, "formula": "Al14As23Ga12Pt6Te15", "electron_barrier_eV": 0.73, "hole_barrier_eV": 1.01, "interface_energy_J_per_m2": 0.4, "rough_electron_barriers_at_the_semiconductors_upper_and_lower_faces_from_the_field_in_its_middle_eV": [0.53, 0.94], "k_mesh": [4, 4, 1], "largest_force_eV_per_angstrom": 0.056, "relaxation_settled": true, "thickest_mixed_layer_angstrom": 0.1, "contact_atoms": 21, "contact_atoms_over_3.6_angstrom_from_the_semiconductors": 13, "structure_from_the_learned_potential": {"lattice_angstrom": [[4.015, 5.667, 0.0], [-4.015, 5.667, 0.0], [-0.036, -2.961, 37.674]], "species": ["Pt", "Pt", "Te", "Te", "As", "Te", "Al", "Al", "Ga", "As", "As", "Ga", "Al", "Al", "As", "As", "Ga", "As", "Ga", "As", "Al", "Al", "As", "As", "Ga", "As", "Ga", "As", "Al", "Al", "As", "As", "Ga", "As", "Ga", "As", "Al", "Al", "As", "As", "Ga", "As", "Ga", "As", "As", "As", "Al", "Al", "Ga", "Ga", "As", "As", "Al", "Al", "Te", "Te", "Te", "Te", "Pt", "Pt", "Te", "Te", "Te", "Te", "Pt", "Pt", "Te", "Te", "Te", "Te"], "cartesian_positions_angstrom": [[0.011, 11.365, -15.071], [0.013, 5.626, -14.95], [-1.993, 7.224, -14.239], [2.018, 7.225, -14.239], [0.007, 4.394, -12.372], [0.007, 10.035, -12.3], [-2.162, 8.513, -11.962], [2.175, 8.512, -11.962], [0.006, 5.604, -10.191], [-1.979, 7.081, -10.007], [1.991, 7.081, -10.006], [0.005, 11.385, -9.967], [-2.017, 8.506, -8.008], [2.02, 8.506, -8.008], [0.001, 4.262, -8.084], [0.001, 9.896, -8.025], [4.015, 5.667, -6.022], [-2.007, 7.089, -6.022], [0.0, 5.667, -6.022], [2.007, 7.089, -6.022], [2.007, 2.833, -4.015], [2.007, 8.5, -4.015], [0.0, 9.911, -4.015], [0.0, 4.245, -4.015], [4.015, 5.667, -2.007], [-2.007, 7.089, -2.007], [0.0, 5.667, -2.007], [2.007, 7.089, -2.007], [-2.007, 8.5, 0.0], [2.007, 8.5, 0.0], [0.0, 9.911, 0.0], [0.0, 4.245, 0.0], [4.015, 5.667, 2.007], [-2.007, 7.089, 2.007], [0.0, 5.667, 2.007], [2.007, 7.089, 2.007], [-2.007, 8.5, 4.015], [2.007, 8.5, 4.015], [0.0, 9.911, 4.015], [0.0, 4.245, 4.015], [4.015, 5.667, 6.022], [-2.007, 7.089, 6.022], [0.0, 5.667, 6.022], [2.007, 7.089, 6.022], [-0.004, 4.228, 8.027], [-0.004, 9.896, 8.027], [-2.011, 8.494, 8.024], [2.004, 8.493, 8.024], [-0.003, 5.67, 9.994], [-0.003, 11.338, 9.994], [-2.01, 7.087, 10.052], [2.004, 7.087, 10.052], [-2.013, 8.354, 12.162], [2.0, 8.354, 12.162], [-0.006, 4.385, 12.332], [-0.006, 10.053, 12.332], [-2.014, 7.007, 14.408], [1.997, 7.007, 14.408], [-0.01, 2.626, 15.606], [-0.01, 8.292, 15.615], [1.995, 3.994, 16.664], [-2.016, 3.994, 16.664], [-0.019, 6.858, 18.095], [-0.02, 1.194, 18.078], [1.992, 8.367, 19.097], [-2.032, 8.367, 19.097], [-0.019, 4.119, 20.172], [-0.019, 9.82, 20.105], [-2.032, 7.028, 21.498], [1.987, 7.03, 21.499]]}, "structure_relaxed_in_r2scan": {"lattice_angstrom": [[4.015, 5.667, 0.0], [-4.015, 5.667, 0.0], [-0.022, -2.969, 37.761]], "species": ["Pt", "Pt", "Te", "Te", "As", "Te", "Al", "Al", "Ga", "As", "As", "Ga", "Al", "Al", "As", "As", "Ga", "As", "Ga", "As", "Al", "Al", "As", "As", "Ga", "As", "Ga", "As", "Al", "Al", "As", "As", "Ga", "As", "Ga", "As", "Al", "Al", "As", "As", "Ga", "As", "Ga", "As", "As", "As", "Al", "Al", "Ga", "Ga", "As", "As", "Al", "Al", "Te", "Te", "Te", "Te", "Pt", "Pt", "Te", "Te", "Te", "Te", "Pt", "Pt", "Te", "Te", "Te", "Te"], "cartesian_positions_angstrom": [[0.008, 11.448, -15.13], [0.007, 5.714, -15.021], [-2.004, 7.278, -14.268], [2.018, 7.277, -14.269], [0.006, 4.391, -12.335], [0.006, 10.008, -12.238], [-2.172, 8.506, -11.955], [2.183, 8.506, -11.956], [0.004, 5.592, -10.185], [-1.985, 7.068, -10.0], [1.993, 7.068, -10.0], [0.004, 11.373, -9.952], [-2.018, 8.502, -8.022], [2.022, 8.502, -8.022], [0.002, 4.264, -8.062], [0.002, 9.894, -8.001], [4.015, 5.667, -6.022], [-2.007, 7.089, -6.022], [0.0, 5.667, -6.022], [2.007, 7.089, -6.022], [2.007, 2.833, -4.015], [2.007, 8.5, -4.015], [0.0, 9.911, -4.015], [0.0, 4.245, -4.015], [4.015, 5.667, -2.007], [-2.007, 7.089, -2.007], [0.0, 5.667, -2.007], [2.007, 7.089, -2.007], [-2.007, 8.5, 0.0], [2.007, 8.5, 0.0], [0.0, 9.911, 0.0], [0.0, 4.245, 0.0], [4.015, 5.667, 2.007], [-2.007, 7.089, 2.007], [0.0, 5.667, 2.007], [2.007, 7.089, 2.007], [-2.007, 8.5, 4.015], [2.007, 8.5, 4.015], [0.0, 9.911, 4.015], [0.0, 4.245, 4.015], [4.015, 5.667, 6.022], [-2.007, 7.089, 6.022], [0.0, 5.667, 6.022], [2.007, 7.089, 6.022], [-0.002, 4.241, 8.017], [-0.002, 9.908, 8.017], [-2.009, 8.5, 8.029], [2.005, 8.5, 8.029], [-0.003, 5.672, 9.998], [-0.003, 11.342, 9.997], [-2.01, 7.097, 10.041], [2.003, 7.097, 10.041], [-2.011, 8.369, 12.146], [2.001, 8.369, 12.146], [-0.005, 4.393, 12.324], [-0.005, 10.063, 12.322], [-2.015, 7.003, 14.366], [1.996, 7.003, 14.366], [-0.01, 2.608, 15.58], [-0.01, 8.262, 15.603], [1.992, 3.912, 16.68], [-2.014, 3.912, 16.68], [-0.014, 6.825, 18.114], [-0.014, 1.149, 18.102], [1.997, 8.343, 19.098], [-2.025, 8.343, 19.097], [-0.014, 4.122, 20.155], [-0.014, 9.842, 20.08], [-2.02, 7.113, 21.553], [1.99, 7.112, 21.553]]}}], "notes_on_the_results": {"notes": ["the search could add or remove atoms at the chemical potentials given, as if from a reservoir, and the interface energy includes what that gained; had the two crystals been their only source, with pure elements left over or the alloy's proportions shifted, the same cells would give 0.81 J/m², or less if those elements reacted in turn"]}, "run_times": ["structure search with the learned potential PET-MAD, 2 runs (70 to 110 atoms): 488 to 623 s each on 16 vCPUs (AMD EPYC).", "r²SCAN relaxation in our DFT code (70 atoms): 45 s on 16 vCPUs (AMD EPYC).", "r²SCAN single point in our DFT code (70 atoms): 155 s on 16 vCPUs (AMD EPYC)."]}